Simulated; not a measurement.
{"formula": "CuZrTiO5", "space_group": "P2_12_12_1", "property": "shifts of the vibrations at Γ with pressure", "method": {"name": "harmonic modes at Γ, from force constants by displacements in r²SCAN, in cells with 2% less and more volume, with the shape and atoms relaxed, in the same magnetic order", "program": "The DFT code, with our own scripts for the modes and their slopes", "known_error": "We haven't tested a magnet's slopes against measurement, but in 14 insulators without moments, half of 62 measured slopes, all under 10 cm⁻¹ per GPa, were met within 0.4."}, "notes": ["A Grüneisen parameter is −d ln ν/d ln V, and a slope is that times the frequency over the bulk modulus, both at zero pressure and 0 K.", "In our tests, two codes' Grüneisen parameters differed by up to 0.15 for lines above 170 cm⁻¹, and mostly by up to 0.4 for those from 90 to 150, and none under 90 was compared. For a line near 90 cm⁻¹ that pressure softens fast, they were −5.9 and −4.4.", "Polar modes are taken at their transverse frequencies.", "The remaining notes are on the crystal's structure and ground state.", "r²SCAN can choose the wrong magnetic order, or give one to a crystal that really has none."], "caution": "The crystal's structure or ground state is in some doubt; see the notes after the results.", "values": {"highest_mode_slope_cm-1_per_GPa": 2.3, "highest_mode_gruneisen_parameter": 0.48, "least_gruneisen_parameter_of_modes_from_50_cm-1": -1.15, "modes": [{"frequency_cm-1": 50, "symmetry": "A", "allowed_in": "Raman", "gruneisen_parameter": 1.0, "slope_cm-1_per_GPa": 0.3, "kinetic_energy_and_motion": "Zr 36%, Cu 28%, O 21%"}, {"frequency_cm-1": 69, "symmetry": "A", "allowed_in": "Raman", "gruneisen_parameter": 2.0, "slope_cm-1_per_GPa": 0.9, "kinetic_energy_and_motion": "Zr 57%, O 23%, Ti 19%"}, {"frequency_cm-1": 83, "symmetry": "B1", "allowed_in": "Raman and infrared", "gruneisen_parameter": 0.4, "slope_cm-1_per_GPa": 0.2, "kinetic_energy_and_motion": "Zr 43%, O 34%, Ti 23%"}, {"frequency_cm-1": 92, "symmetry": "B1", "allowed_in": "Raman and infrared", "gruneisen_parameter": 1.0, "slope_cm-1_per_GPa": 0.6, "kinetic_energy_and_motion": "Cu 65%, O 18%, Zr 16%"}, {"frequency_cm-1": 109, "symmetry": "B3", "allowed_in": "Raman and infrared", "gruneisen_parameter": 3.5, "slope_cm-1_per_GPa": 2.5, "kinetic_energy_and_motion": "Cu 52%, Zr 36%"}, {"frequency_cm-1": 110, "symmetry": "B3", "allowed_in": "Raman and infrared", "gruneisen_parameter": 1.7, "slope_cm-1_per_GPa": 1.2, "kinetic_energy_and_motion": "Zr 46%, Ti 26%, Cu 15%"}, {"frequency_cm-1": 117, "symmetry": "B2", "allowed_in": "Raman and infrared", "gruneisen_parameter": 2.7, "slope_cm-1_per_GPa": 2.1, "kinetic_energy_and_motion": "Zr 73%, O 19%"}, {"frequency_cm-1": 119, "symmetry": "A", "allowed_in": "Raman", "gruneisen_parameter": -1.1, "slope_cm-1_per_GPa": -0.8, "kinetic_energy_and_motion": "Cu 88%"}, {"frequency_cm-1": 120, "symmetry": "B2", "allowed_in": "Raman and infrared", "gruneisen_parameter": -1.0, "slope_cm-1_per_GPa": -0.8, "kinetic_energy_and_motion": "Cu 92%"}, {"frequency_cm-1": 128, "symmetry": "B1", "allowed_in": "Raman and infrared", "gruneisen_parameter": 2.6, "slope_cm-1_per_GPa": 2.1, "kinetic_energy_and_motion": "Zr 72%, Cu 22%"}, {"frequency_cm-1": 133, "symmetry": "B3", "allowed_in": "Raman and infrared", "gruneisen_parameter": 1.4, "slope_cm-1_per_GPa": 1.2, "kinetic_energy_and_motion": "Zr 38%, Ti 32%, Cu 16%"}, {"frequency_cm-1": 134, "symmetry": "A", "allowed_in": "Raman", "gruneisen_parameter": 2.3, "slope_cm-1_per_GPa": 2.0, "kinetic_energy_and_motion": "Ti 45%, Zr 35%, O 17%"}, {"frequency_cm-1": 137, "symmetry": "B2", "allowed_in": "Raman and infrared", "gruneisen_parameter": 1.7, "slope_cm-1_per_GPa": 1.5, "kinetic_energy_and_motion": "Zr 39%, Ti 31%, O 29%"}, {"frequency_cm-1": 138, "symmetry": "B1", "allowed_in": "Raman and infrared", "gruneisen_parameter": 1.0, "slope_cm-1_per_GPa": 0.9, "kinetic_energy_and_motion": "Zr 39%, Ti 27%, O 26%"}, {"frequency_cm-1": 150, "symmetry": "B2", "allowed_in": "Raman and infrared", "gruneisen_parameter": -0.2, "slope_cm-1_per_GPa": -0.2, "kinetic_energy_and_motion": "Zr 50%, O 32%"}, {"frequency_cm-1": 166, "symmetry": "A", "allowed_in": "Raman", "gruneisen_parameter": 0.4, "slope_cm-1_per_GPa": 0.4, "kinetic_energy_and_motion": "Cu 69%, O 15%"}, {"frequency_cm-1": 166, "symmetry": "B2", "allowed_in": "Raman and infrared", "gruneisen_parameter": 0.8, "slope_cm-1_per_GPa": 0.8, "kinetic_energy_and_motion": "Cu 69%, O 21%"}, {"frequency_cm-1": 169, "symmetry": "B1", "allowed_in": "Raman and infrared", "gruneisen_parameter": -0.2, "slope_cm-1_per_GPa": -0.2, "kinetic_energy_and_motion": "Cu 40%, O 33%, Ti 19%"}, {"frequency_cm-1": 178, "symmetry": "B3", "allowed_in": "Raman and infrared", "gruneisen_parameter": 0.63, "slope_cm-1_per_GPa": 0.7, "kinetic_energy_and_motion": "Cu 47%, Ti 28%, O 21%"}, {"frequency_cm-1": 186, "symmetry": "A", "allowed_in": "Raman", "gruneisen_parameter": 1.65, "slope_cm-1_per_GPa": 2.0, "kinetic_energy_and_motion": "Cu 36%, Ti 33%, O 17%"}, {"frequency_cm-1": 188, "symmetry": "B2", "allowed_in": "Raman and infrared", "gruneisen_parameter": 0.23, "slope_cm-1_per_GPa": 0.3, "kinetic_energy_and_motion": "O 38%, Zr 28%, Ti 18%"}, {"frequency_cm-1": 191, "symmetry": "B3", "allowed_in": "Raman and infrared", "gruneisen_parameter": -0.08, "slope_cm-1_per_GPa": -0.1, "kinetic_energy_and_motion": "Zr 52%, Cu 28%"}, {"frequency_cm-1": 194, "symmetry": "B1", "allowed_in": "Raman and infrared", "gruneisen_parameter": -1.15, "slope_cm-1_per_GPa": -1.4, "kinetic_energy_and_motion": "O 70%, Zr 23%"}, {"frequency_cm-1": 206, "symmetry": "B2", "allowed_in": "Raman and infrared", "gruneisen_parameter": 0.8, "slope_cm-1_per_GPa": 1.1, "kinetic_energy_and_motion": "Ti 66%, O 30%"}, {"frequency_cm-1": 207, "symmetry": "B2", "allowed_in": "Raman and infrared", "gruneisen_parameter": -0.03, "slope_cm-1_per_GPa": 0.0, "kinetic_energy_and_motion": "O 34%, Cu 33%, Ti 18%"}, {"frequency_cm-1": 215, "symmetry": "B3", "allowed_in": "Raman and infrared", "gruneisen_parameter": 0.14, "slope_cm-1_per_GPa": 0.2, "kinetic_energy_and_motion": "O 73%, Ti 17%"}, {"frequency_cm-1": 221, "symmetry": "A", "allowed_in": "Raman", "gruneisen_parameter": 0.42, "slope_cm-1_per_GPa": 0.6, "kinetic_energy_and_motion": "O 72%, Ti 16%"}, {"frequency_cm-1": 229, "symmetry": "B1", "allowed_in": "Raman and infrared", "gruneisen_parameter": 0.44, "slope_cm-1_per_GPa": 0.7, "kinetic_energy_and_motion": "Ti 72%"}, {"frequency_cm-1": 232, "symmetry": "A", "allowed_in": "Raman", "gruneisen_parameter": -0.28, "slope_cm-1_per_GPa": -0.4, "kinetic_energy_and_motion": "Zr 59%, Cu 18%"}, {"frequency_cm-1": 245, "symmetry": "B1", "allowed_in": "Raman and infrared", "gruneisen_parameter": 2.57, "slope_cm-1_per_GPa": 4.1, "kinetic_energy_and_motion": "O 60%, Ti 31%"}, {"frequency_cm-1": 246, "symmetry": "B2", "allowed_in": "Raman and infrared", "gruneisen_parameter": 1.64, "slope_cm-1_per_GPa": 2.6, "kinetic_energy_and_motion": "O 68%, Ti 20%"}, {"frequency_cm-1": 250, "symmetry": "B3", "allowed_in": "Raman and infrared", "gruneisen_parameter": 1.37, "slope_cm-1_per_GPa": 2.2, "kinetic_energy_and_motion": "O 48%, Ti 22%, Cu 19%"}, {"frequency_cm-1": 253, "symmetry": "A", "allowed_in": "Raman", "gruneisen_parameter": 1.02, "slope_cm-1_per_GPa": 1.7, "kinetic_energy_and_motion": "O 82%"}, {"frequency_cm-1": 254, "symmetry": "A", "allowed_in": "Raman", "gruneisen_parameter": 1.27, "slope_cm-1_per_GPa": 2.1, "kinetic_energy_and_motion": "O 68%, Zr 17%"}, {"frequency_cm-1": 263, "symmetry": "B2", "allowed_in": "Raman and infrared", "gruneisen_parameter": 0.73, "slope_cm-1_per_GPa": 1.3, "kinetic_energy_and_motion": "O 72%, Ti 21%"}, {"frequency_cm-1": 269, "symmetry": "B3", "allowed_in": "Raman and infrared", "gruneisen_parameter": 0.81, "slope_cm-1_per_GPa": 1.4, "kinetic_energy_and_motion": "O 70%, Ti 18%"}, {"frequency_cm-1": 281, "symmetry": "B1", "allowed_in": "Raman and infrared", "gruneisen_parameter": 1.64, "slope_cm-1_per_GPa": 3.0, "kinetic_energy_and_motion": "Cu 52%, O 25%, Zr 22%"}, {"frequency_cm-1": 304, "symmetry": "B3", "allowed_in": "Raman and infrared", "gruneisen_parameter": 0.57, "slope_cm-1_per_GPa": 1.1, "kinetic_energy_and_motion": "O 69%"}, {"frequency_cm-1": 306, "symmetry": "B1", "allowed_in": "Raman and infrared", "gruneisen_parameter": 0.72, "slope_cm-1_per_GPa": 1.4, "kinetic_energy_and_motion": "O 86%"}, {"frequency_cm-1": 309, "symmetry": "A", "allowed_in": "Raman", "gruneisen_parameter": 1.25, "slope_cm-1_per_GPa": 2.5, "kinetic_energy_and_motion": "O 93%"}, {"frequency_cm-1": 318, "symmetry": "A", "allowed_in": "Raman", "gruneisen_parameter": 1.45, "slope_cm-1_per_GPa": 3.0, "kinetic_energy_and_motion": "O 55%, Ti 36%"}, {"frequency_cm-1": 327, "symmetry": "B3", "allowed_in": "Raman and infrared", "gruneisen_parameter": 1.3, "slope_cm-1_per_GPa": 2.8, "kinetic_energy_and_motion": "O 47%, Zr 20%, Ti 18%"}, {"frequency_cm-1": 327, "symmetry": "B1", "allowed_in": "Raman and infrared", "gruneisen_parameter": 0.73, "slope_cm-1_per_GPa": 1.6, "kinetic_energy_and_motion": "O 58%, Cu 35%"}, {"frequency_cm-1": 335, "symmetry": "B2", "allowed_in": "Raman and infrared", "gruneisen_parameter": 0.83, "slope_cm-1_per_GPa": 1.8, "kinetic_energy_and_motion": "O 81%"}, {"frequency_cm-1": 344, "symmetry": "B3", "allowed_in": "Raman and infrared", "gruneisen_parameter": 1.2, "slope_cm-1_per_GPa": 2.7, "kinetic_energy_and_motion": "O 57%, Cu 27%"}, {"frequency_cm-1": 359, "symmetry": "A", "allowed_in": "Raman", "gruneisen_parameter": 1.31, "slope_cm-1_per_GPa": 3.1, "kinetic_energy_and_motion": "O 80%"}, {"frequency_cm-1": 359, "symmetry": "B1", "allowed_in": "Raman and infrared", "gruneisen_parameter": 0.71, "slope_cm-1_per_GPa": 1.7, "kinetic_energy_and_motion": "O 78%"}, {"frequency_cm-1": 368, "symmetry": "B2", "allowed_in": "Raman and infrared", "gruneisen_parameter": 1.26, "slope_cm-1_per_GPa": 3.0, "kinetic_energy_and_motion": "O 71%"}, {"frequency_cm-1": 373, "symmetry": "B3", "allowed_in": "Raman and infrared", "gruneisen_parameter": 1.27, "slope_cm-1_per_GPa": 3.1, "kinetic_energy_and_motion": "O 61%, Ti 20%, Cu 15%"}, {"frequency_cm-1": 373, "symmetry": "A", "allowed_in": "Raman", "gruneisen_parameter": 0.58, "slope_cm-1_per_GPa": 1.4, "kinetic_energy_and_motion": "O 49%, Ti 23%, Zr 18%"}, {"frequency_cm-1": 378, "symmetry": "B2", "allowed_in": "Raman and infrared", "gruneisen_parameter": 0.97, "slope_cm-1_per_GPa": 2.4, "kinetic_energy_and_motion": "O 97%"}, {"frequency_cm-1": 386, "symmetry": "B3", "allowed_in": "Raman and infrared", "gruneisen_parameter": 1.33, "slope_cm-1_per_GPa": 3.3, "kinetic_energy_and_motion": "O 87%"}, {"frequency_cm-1": 389, "symmetry": "B1", "allowed_in": "Raman and infrared", "gruneisen_parameter": 1.24, "slope_cm-1_per_GPa": 3.1, "kinetic_energy_and_motion": "O 84%"}, {"frequency_cm-1": 390, "symmetry": "B2", "allowed_in": "Raman and infrared", "gruneisen_parameter": 1.45, "slope_cm-1_per_GPa": 3.7, "kinetic_energy_and_motion": "O 82%"}, {"frequency_cm-1": 392, "symmetry": "B3", "allowed_in": "Raman and infrared", "gruneisen_parameter": 1.09, "slope_cm-1_per_GPa": 2.8, "kinetic_energy_and_motion": "O 84%"}, {"frequency_cm-1": 397, "symmetry": "A", "allowed_in": "Raman", "gruneisen_parameter": 1.06, "slope_cm-1_per_GPa": 2.7, "kinetic_energy_and_motion": "O 86%"}, {"frequency_cm-1": 400, "symmetry": "B1", "allowed_in": "Raman and infrared", "gruneisen_parameter": 1.59, "slope_cm-1_per_GPa": 4.1, "kinetic_energy_and_motion": "O 82%"}, {"frequency_cm-1": 407, "symmetry": "A", "allowed_in": "Raman", "gruneisen_parameter": 1.62, "slope_cm-1_per_GPa": 4.3, "kinetic_energy_and_motion": "O 89%"}, {"frequency_cm-1": 418, "symmetry": "B2", "allowed_in": "Raman and infrared", "gruneisen_parameter": 1.02, "slope_cm-1_per_GPa": 2.8, "kinetic_energy_and_motion": "O 89%"}, {"frequency_cm-1": 419, "symmetry": "B1", "allowed_in": "Raman and infrared", "gruneisen_parameter": 0.84, "slope_cm-1_per_GPa": 2.3, "kinetic_energy_and_motion": "O 72%, Ti 15%"}, {"frequency_cm-1": 422, "symmetry": "B3", "allowed_in": "Raman and infrared", "gruneisen_parameter": 1.24, "slope_cm-1_per_GPa": 3.4, "kinetic_energy_and_motion": "O 89%"}, {"frequency_cm-1": 458, "symmetry": "B3", "allowed_in": "Raman and infrared", "gruneisen_parameter": 1.08, "slope_cm-1_per_GPa": 3.2, "kinetic_energy_and_motion": "O 96%"}, {"frequency_cm-1": 461, "symmetry": "A", "allowed_in": "Raman", "gruneisen_parameter": 1.0, "slope_cm-1_per_GPa": 3.0, "kinetic_energy_and_motion": "O 98%"}, {"frequency_cm-1": 480, "symmetry": "B1", "allowed_in": "Raman and infrared", "gruneisen_parameter": 1.49, "slope_cm-1_per_GPa": 4.7, "kinetic_energy_and_motion": "O 96%; stretches Cu–O"}, {"frequency_cm-1": 487, "symmetry": "B2", "allowed_in": "Raman and infrared", "gruneisen_parameter": 0.59, "slope_cm-1_per_GPa": 1.9, "kinetic_energy_and_motion": "O 81%"}, {"frequency_cm-1": 487, "symmetry": "A", "allowed_in": "Raman", "gruneisen_parameter": 0.76, "slope_cm-1_per_GPa": 2.4, "kinetic_energy_and_motion": "O 95%"}, {"frequency_cm-1": 488, "symmetry": "B3", "allowed_in": "Raman and infrared", "gruneisen_parameter": 1.55, "slope_cm-1_per_GPa": 4.9, "kinetic_energy_and_motion": "O 91%; stretches Cu–O"}, {"frequency_cm-1": 489, "symmetry": "B1", "allowed_in": "Raman and infrared", "gruneisen_parameter": 0.5, "slope_cm-1_per_GPa": 1.6, "kinetic_energy_and_motion": "O 75%, Ti 20%"}, {"frequency_cm-1": 499, "symmetry": "B3", "allowed_in": "Raman and infrared", "gruneisen_parameter": 0.56, "slope_cm-1_per_GPa": 1.8, "kinetic_energy_and_motion": "O 90%"}, {"frequency_cm-1": 506, "symmetry": "B1", "allowed_in": "Raman and infrared", "gruneisen_parameter": 0.93, "slope_cm-1_per_GPa": 3.1, "kinetic_energy_and_motion": "O 89%"}, {"frequency_cm-1": 517, "symmetry": "A", "allowed_in": "Raman", "gruneisen_parameter": 1.09, "slope_cm-1_per_GPa": 3.6, "kinetic_energy_and_motion": "O 84%"}, {"frequency_cm-1": 524, "symmetry": "B2", "allowed_in": "Raman and infrared", "gruneisen_parameter": 0.95, "slope_cm-1_per_GPa": 3.2, "kinetic_energy_and_motion": "O 99%"}, {"frequency_cm-1": 525, "symmetry": "B1", "allowed_in": "Raman and infrared", "gruneisen_parameter": 0.96, "slope_cm-1_per_GPa": 3.3, "kinetic_energy_and_motion": "O 99%"}, {"frequency_cm-1": 543, "symmetry": "B2", "allowed_in": "Raman and infrared", "gruneisen_parameter": 1.39, "slope_cm-1_per_GPa": 4.9, "kinetic_energy_and_motion": "O 81%; stretches Cu–O"}, {"frequency_cm-1": 548, "symmetry": "B3", "allowed_in": "Raman and infrared", "gruneisen_parameter": 1.06, "slope_cm-1_per_GPa": 3.8, "kinetic_energy_and_motion": "O 98%"}, {"frequency_cm-1": 556, "symmetry": "A", "allowed_in": "Raman", "gruneisen_parameter": 1.33, "slope_cm-1_per_GPa": 4.8, "kinetic_energy_and_motion": "O 89%; stretches Cu–O"}, {"frequency_cm-1": 575, "symmetry": "A", "allowed_in": "Raman", "gruneisen_parameter": 1.8, "slope_cm-1_per_GPa": 6.7, "kinetic_energy_and_motion": "O 87%; stretches Ti–O"}, {"frequency_cm-1": 575, "symmetry": "B3", "allowed_in": "Raman and infrared", "gruneisen_parameter": 1.8, "slope_cm-1_per_GPa": 6.8, "kinetic_energy_and_motion": "O 87%; stretches Ti–O"}, {"frequency_cm-1": 589, "symmetry": "A", "allowed_in": "Raman", "gruneisen_parameter": 0.85, "slope_cm-1_per_GPa": 3.3, "kinetic_energy_and_motion": "O 91%"}, {"frequency_cm-1": 593, "symmetry": "B3", "allowed_in": "Raman and infrared", "gruneisen_parameter": 0.99, "slope_cm-1_per_GPa": 3.8, "kinetic_energy_and_motion": "O 85%"}, {"frequency_cm-1": 598, "symmetry": "B2", "allowed_in": "Raman and infrared", "gruneisen_parameter": 0.64, "slope_cm-1_per_GPa": 2.5, "kinetic_energy_and_motion": "O 90%"}, {"frequency_cm-1": 630, "symmetry": "B1", "allowed_in": "Raman and infrared", "gruneisen_parameter": 1.0, "slope_cm-1_per_GPa": 4.1, "kinetic_energy_and_motion": "O 93%"}, {"frequency_cm-1": 632, "symmetry": "B2", "allowed_in": "Raman and infrared", "gruneisen_parameter": 0.93, "slope_cm-1_per_GPa": 3.8, "kinetic_energy_and_motion": "O 81%; stretches Ti–O and Cu–O"}, {"frequency_cm-1": 632, "symmetry": "A", "allowed_in": "Raman", "gruneisen_parameter": 1.01, "slope_cm-1_per_GPa": 4.2, "kinetic_energy_and_motion": "O 87%; stretches Cu–O and Ti–O"}, {"frequency_cm-1": 640, "symmetry": "B2", "allowed_in": "Raman and infrared", "gruneisen_parameter": 1.04, "slope_cm-1_per_GPa": 4.3, "kinetic_energy_and_motion": "O 96%"}, {"frequency_cm-1": 672, "symmetry": "B1", "allowed_in": "Raman and infrared", "gruneisen_parameter": 0.95, "slope_cm-1_per_GPa": 4.1, "kinetic_energy_and_motion": "O 92%; stretches Ti–O and Cu–O"}, {"frequency_cm-1": 676, "symmetry": "B3", "allowed_in": "Raman and infrared", "gruneisen_parameter": 0.86, "slope_cm-1_per_GPa": 3.8, "kinetic_energy_and_motion": "O 87%; stretches Ti–O and Cu–O"}, {"frequency_cm-1": 703, "symmetry": "B1", "allowed_in": "Raman and infrared", "gruneisen_parameter": 1.02, "slope_cm-1_per_GPa": 4.6, "kinetic_energy_and_motion": "O 95%; stretches Ti–O"}, {"frequency_cm-1": 703, "symmetry": "B2", "allowed_in": "Raman and infrared", "gruneisen_parameter": 1.05, "slope_cm-1_per_GPa": 4.8, "kinetic_energy_and_motion": "O 95%; stretches Ti–O"}, {"frequency_cm-1": 709, "symmetry": "B1", "allowed_in": "Raman and infrared", "gruneisen_parameter": 0.5, "slope_cm-1_per_GPa": 2.3, "kinetic_energy_and_motion": "O 91%; stretches Ti–O"}, {"frequency_cm-1": 751, "symmetry": "B2", "allowed_in": "Raman and infrared", "gruneisen_parameter": 0.57, "slope_cm-1_per_GPa": 2.8, "kinetic_energy_and_motion": "O 83%; stretches Ti–O"}, {"frequency_cm-1": 752, "symmetry": "A", "allowed_in": "Raman", "gruneisen_parameter": 0.55, "slope_cm-1_per_GPa": 2.7, "kinetic_energy_and_motion": "O 86%; stretches Ti–O"}, {"frequency_cm-1": 754, "symmetry": "B3", "allowed_in": "Raman and infrared", "gruneisen_parameter": 0.48, "slope_cm-1_per_GPa": 2.3, "kinetic_energy_and_motion": "O 86%; stretches Ti–O"}], "bulk_modulus_GPa": 154, "percent_change_of_axes_for_1_percent_of_volume": {"a": 0.22, "b": 0.31, "c": 0.48}}, "structure": {"cell": {"a": 3.591, "b": 6.725, "c": 14.679}, "sites": [["Cu", "4a", 0.0011, 0.0911, 0.2544], ["Zr", "4a", 0.0859, 0.1691, 0.9037], ["Ti", "4a", 0.1048, 0.6509, 0.9249], ["O", "4a", 0.0803, 0.3363, 0.1899], ["O", "4a", 0.0904, 0.3835, 0.016], ["O", "4a", 0.1047, 0.8488, 0.0376], ["O", "4a", 0.1152, 0.447, 0.8401], ["O", "4a", 0.1188, 0.8714, 0.851]], "relaxed_in": "r²SCAN", "starting_structure": "a measured one from the Crystallography Open Database"}, "ground_state": {"method": "r²SCAN", "program": "dft", "energy_above_hull_meV_per_atom": 28, "magnetic_order": "antiferromagnetic"}, "notes_on_the_results": {"notes": ["A separate calculation of its harmonic spectrum, by frozen waves, found no imaginary mode at its own wavevectors.", "The remaining notes are on the crystal's structure and ground state.", "Without a U, the gap in r²SCAN of a compound with moments on an open d shell can be several times too narrow."]}, "run_times": {"this_property": ["r²SCAN relaxation in a fixed cell, 8 runs (32 atoms, 112 k-points, spin-polarised): from 2.4 min (4 steps) to 4.5 min (6 steps) on 16 vCPUs (AMD EPYC), summing to 27 min.", "r²SCAN finite-difference Γ-point phonons with their ground state, 3 runs (32 atoms, 40 k-points, spin-polarised): 24 to 46 min each on 16 vCPUs (Intel Xeon), summing to 1.9 h.", "Together these used 37 vCPU-hours."]}}